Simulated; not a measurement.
{"formula": "K3Na2SnP3", "space_group": "Cmce", "property": "point defect", "of": {"defect": "O on P's site", "site": ["P", "16g", 0.1583, 0.2205, 0.604]}, "method": {"name": "r²SCAN+rVV10 supercell at one k-point, searched from several starting structures in PBEsol, corrected for its size, and set against HSE06's band edges", "program": "VASP 6.6.1, with our DFT code for the band edges and the permittivity, and pydefect 0.10.1 for the correction"}, "notes": ["Charges from +1 to −1 were calculated, in a supercell of 72 atoms whose images lie 10.5 Å apart. There, at one mean-value k-point, away from Γ, VASP relaxed 13 defect structures with PBEsol, and then, with r²SCAN+rVV10, the best at each charge that the defect held. A relaxation stops, often at its first step in the second functional, once it is predicted to gain under 4 meV more in the first or 8 meV in the second, and that gain is counted. One that runs out of steps may have up to 50 meV left. The size correction (after Kumagai and Oba) uses a static permittivity of 8.6 to 13.2 by axis. Of two sites it is on the one that is lowest at a charge of +1, by 0.07 eV in PBEsol. Its other charges were started only there, and on another site its levels may differ.", "O₂ is taken as no richer than at 1000 K and 1 bar, and all else is at 0 K.", "Only the nearest neighbours are listed, so longer bonds may be left out.", "The remaining notes are on the crystal's structure and ground state.", "The gap in r²SCAN+rVV10 is typically 20 to 30% too narrow, by our tests."], "caution": "Some of these results are doubtful; see the notes after them.", "structure": {"cell": {"a": 19.827, "b": 6.617, "c": 14.904}, "sites": [["K", "8f", 0, 0.2359, 0.1802], ["K", "16g", 0.1673, 0.228, 0.8239], ["Na", "8d", 0.0808, 0, 0], ["Na", "8d", 0.2446, 0, 0], ["Sn", "8d", 0.4114, 0, 0], ["P", "8f", 0, 0.2043, 0.407], ["P", "16g", 0.1583, 0.2205, 0.604]], "relaxed_in": "r²SCAN+rVV10", "starting_structure": "a calculated one from the Materials Project"}, "values": {"host_band_gap_eV": 1.82, "stable_charges": [1, 0], "further_charges_may_be_stable": true, "transition_levels": [{"charges": "+1/0", "above_valence_band_eV": null, "below_conduction_band_eV": null}], "formation_energy_with_fermi_level_at_valence_band_top_eV": {"+1": 0.61, "0": null, "-1": 3.82}, "formation_energy_with_fermi_level_in_mid_gap_eV": 1.52, "growth_for_these_energies": {"favours_the_defect": "most", "chemical_potentials_from_elements_at_0_K_eV": {"O": -4.48, "P": -1.11}, "in_equilibrium_with": ["solid KSn from the Materials Project", "solid Na₃P from the Materials Project", "solid K₂NaP (structure by analogy)", "solid K₃PO₄ from the Materials Project"]}, "unpaired_electrons": {"+1": 0, "0": 1}}, "ground_state": {"method": "r²SCAN+rVV10", "program": "our DFT code", "energy_above_hull_meV_per_atom": 0, "magnetic_order": "none"}, "notes_on_the_results": {"notes": ["Aligned by the mean electrostatic potential, HSE06's valence-band top lies 0.27 eV below r²SCAN+rVV10's, and its conduction-band bottom 0.10 eV above r²SCAN+rVV10's, whose gap is 1.45 eV with the supercell's settings. These values leave out spin–orbit coupling, which hardly changes the ground state's gap. Unless it is said below, a deep level stays put while those edges move, so its depth changes by that edge's shift.", "It isn't known whether the defect can turn negative.", "At a charge of +1, it has 1 Sn at 2.04 Å and 3 Na at 2.31 to 2.49 Å, where P had 1 Sn at 2.54 Å, 3 Na at 2.86 to 2.96 Å and 4 K at 3.28 to 3.53 Å (of which 4 K are now 3.74 to 4.49 Å away), and lies 1.0 Å off the site. At a charge of 0 the defect has the localised electron. 28% of its orbital is on one Sn, with 29% in all on two P and 16% on one O nearby. The Sn's bond to O, of 2.04 Å, lengthens by 0.06 Å, and its 3 bonds to P, of 2.48 to 2.59 Å, lengthen by between 0.09 and 0.38 Å. The Sn moves 0.26 Å relative to those neighbours.", "At a charge of −1 it or the atoms near it can rearrange, but the best such structure that was found misses being stable by 0.09 eV where it comes nearest: it has 1 Sn at 2.07 Å, 3 Na at 2.15 to 2.31 Å and 1 K at 2.64 Å, where P had 1 Sn at 2.54 Å, 3 Na at 2.86 to 2.96 Å and 4 K at 3.28 to 3.53 Å (of which 4 K are now 3.96 to 4.85 Å away), and lies 1.6 Å off the site.", "The following capture's numbers are only for information, and aren't settled, since the energy of one of its two charges isn't. At a charge of 0 the defect can capture a hole from the valence-band top, which frees 1.30 eV. The atoms then move, by 4.9 amu^½ Å in mass-weighted distance, and give 0.84 eV to phonons, so the emission peaks at 0.46 eV. Of that relaxation, 0.13 eV is the correction for the cell's size, mostly for the ions' polarisation beyond it. The motion and its forces are only those within the cell. By the forces that set off that motion, the phonons' mean energy is 25 meV, and so the Huang–Rhys factor is 33. That makes the band 0.34 eV wide at half its height in the cold, and 0.51 eV at 300 K. The two states' parabolas cross 0.06 eV up, which is the classical barrier to capture without light. Any error in HSE06's gap passes into these energies.", "At a charge of 0 the electron is loosely trapped. In our tests such ones came out up to 1.1 eV deeper than in HSE06, so that charge's energy and levels aren't settled.", "These numbers aren't settled, and are only for information. With the Fermi level at the valence-band top, the formation energy came out at 1.91 eV at a charge of 0. A localised carrier's energy is from an orbital of the distorted cell without it, and moves with its band edge from r²SCAN to HSE06. Counted from the valence-band top, the runs put the level (+1/0) at 1.30 eV."], "on_the_method": {"known_error": "Twenty donors' levels were 0.15 eV from measured ones on average, but the seven deeper than 0.1 eV were 0.4 off and the worst 1.4; formation energies were 0.5 eV off for Schottky and Frenkel pairs, nearly all in halides, and a like calculation of neutral oxygen vacancies was 0.8 eV off."}}, "run_times": {"this_property": ["Our DFT code, r²SCAN single point (36 atoms, 12 k-points): 25 s on 4 vCPUs (AMD EPYC).", "Our DFT code, r²SCAN single point (36 atoms, 48 k-points): 17 s on 16 vCPUs (AMD EPYC).", "Our DFT code, r²SCAN single point with band energies, 3 runs (36 atoms): from 10 s (24 k-points, bands at 4 k-points) to 27 s (12 k-points, bands at 59 k-points) on 16 vCPUs (AMD EPYC), summing to 57 s.", "Our DFT code, HSE06 single point with band energies (36 atoms, 6 k-points, bands at 2 k-points): 2.8 min on 32 vCPUs (Intel Xeon).", "Our DFT code, r²SCAN DFPT Γ-point phonons, permittivity and Born charges with their ground state (36 atoms, 16 k-points, further k-points of its own for the field's response): 3.0 min on 16 vCPUs (AMD EPYC).", "pydefect, finite-size charge corrections, 15 runs: 1 to 3 s each on 4 vCPUs, summing to 30 s.", "Its runs, timed or not, include those on the perfect crystal, and any on an element, but not those behind its hull of competing phases."]}}